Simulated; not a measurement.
{"subject": "A step of wet etching: the Si–Si bond of SiH(SiH₃)(OH)–SiH₃, attacked in water by F⁻ with NH₄⁺, with 3 further water molecules", "context": "The cluster is a free molecule that stands for one site of silicon, with no lattice to hold it. The etchant is met in ammonium fluoride. Clusters and etchants are crossed systematically, so this needn't be a workable etch, and one step's rate isn't a film's etch rate.", "cluster_smiles": "O[SiH:1]([SiH3])[SiH3:2]", "etchant_smiles": "[F-:3].[NH4+]", "numbered_atoms": "1 is the centre, 2 leaves it, and 3 or an atom like it attacks. Protons on N, O, S and halogens are free to move, so the names are of the starting forms.", "total_charge": 0, "method": {"search": "A learned potential (OrbMol-v2), with a correction for the solvent that we fitted to DFT, searched at random for the complexes, intermediates and saddles, with protons passing directly or by way of the other molecules. It kept only paths on which the named etchant breaks the named bond, though a water may bind the centre too, and which leave the cluster's other bonds whole. So an attack by another of the molecules, on another bond or on a capping group may be faster. Most of that search ran on a quicker network that we taught to copy the potential, which then refined the lowest. All structures are closed shells, so no path by way of radicals, or of the solid's own electrons and holes, was searched.", "structures_and_vibrations": "B3LYP-D4 in PySCF, in a C-PCM continuum of water with SMD's radii (but at least 2 Å for metals), then converged the lowest candidates, followed each saddle downhill to both its ends by relaxations in short steps, and gave the vibrations, by differences of its forces. Its basis is def2-SVP on H to F, and def2-TZVP on heavier atoms without the main groups' f functions, with diffuse functions on N, chalcogens and halogens. Every structure, vibration and energy here is from DFT or beyond. ", "energies": "Final energies are single points by PySCF, in the def2-TZVPD basis with density fitting, in SMD's continuum of water at 25 °C, with SMD18's radii for Br and I and at least 2 Å for each metal. Elements past Kr have def2's scalar-relativistic core potentials, and there is no other relativity, no spin–orbit coupling and no counterpoise correction. The second continuum is C-PCM, with 1.2 times the van der Waals radii (1.32 Å for H, and at least 2.4 Å for metals) and no surface tensions. The values in a vacuum are on the same structures. There most ions with two or more negative charges don't bind their last electrons, which only the basis holds in. CCSD(T) is a composite estimate of its basis limit in a vacuum, with ωB97M-V's solvation energy added: Hartree–Fock in quadruple zeta, MP2's correlation extrapolated from triple and quadruple zeta (both by PySCF), and Psi4's DLPNO-CCSD(T) less its local MP2 in triple zeta, with its normal cut-offs, but for a tight one on pairs and looser ones on triples. The bases are jun-cc-pV(n+d)Z for H, B to F and Al to Cl, cc-pwCVnZ for the d block, and aug-cc-pwCVnZ less its highest diffuse shell for the heavier p block, with core potentials from Cu on. The d block's outer cores and the heavier p block's d shells are correlated, and other cores are frozen. On 14 small reactions of ours, the local approximation was 0.014 eV (0.6% of their mean size) from canonical CCSD(T) on average, and at most 0.04 eV (3%), and bound every complex a little too weakly.", "charges_and_bond_orders": "Charges, Wiberg's bond orders (both in intrinsic atomic orbitals) and frontier levels are ωB97M-V's in SMD. Atoms are numbered by their lines in that point's own structure, and angles are in degrees.", "free_energies": "A free energy adds to each method's energy the zero-point and thermal terms of a rigid rotor and harmonic oscillator, with Grimme's free-rotor entropy for soft modes, at 1 mol/L. Each state is the lowest arrangement that was found for it, with no symmetry number or entropy of conformers, so values are for one bond. Changes of conformer and of hydrogen bonds, the moves of protons away from an intermediate's centre or within the reactants' and products' complexes, and a metal's uptake of water are all taken to be fast.", "barriers_and_rates": "The barrier is the largest rise in free energy along the path, from the separate reactants, their complex, or any intermediate that is reached before that rise's top. B3LYP-D4, with estimated thermal terms, judges which minima off the path are so reached. But where such a minimum seemed deep enough to raise the barrier, and its way in lay within about 30 kJ/mol of that top, ωB97M-V at 25 °C settles it for all methods. Every method's barrier is along the path that is lowest by ωB97M-V, which needn't be its own lowest. Rates are Eyring's, with no tunnelling or recrossing. The continuum is that of pure water at 25 °C at every temperature, which is a rough stand-in for a hot or concentrated bath, and its own entropy is counted in the energy. Bringing molecules together costs a gas's entropy here, so a barrier from the separate reactants probably grows too fast with temperature, by roughly 15 kJ/mol in 100 K, and these rates give no reliable activation energy."}, "known_errors": "These calculations missed their check against measurements, in every method. On 31 measured rates of molecules in water, ωB97M-V's barriers are 13 kJ/mol (17%) off on average, which is over a hundredfold in rate. It orders 49 of 53 clearly different pairs of molecules' rates rightly, but its differences are about as far off as the measured ones are large. Against 19 etch rates of Si, Ge and their compounds, each taken as one site's barrier, it's 27 kJ/mol (30%) off, and orders only 16 of 21 clear pairs rightly, so it doesn't predict selectivities. Its 22 activation energies are 30 kJ/mol (51%) too low on average. No molecule tested an oxidation, fluoride's attack on Si, or any bond of Si or Ge but Si–O, and nothing tested HfO₂, ZrO₂, a low-k film or any III–V compound but AlN. For Si–Si and Si–H bonds, ωB97M-V's barriers are 4 kJ/mol (5%) off on average against five etch rates of silicon, in baths with no oxidant. In our own tests, three new searches in place of the one, with an earlier and less thorough way of following them up, moved 102 barriers by 4 kJ/mol (6%) on average, 13 of them by over 10, and by at most 26. Converging and vibrating the structures again in a triple-zeta basis on every atom moved 21 smaller cases' barriers by 1.2 kJ/mol (1.4%) on average, and by at most 4. The forces leave out the grid's response. Adding it, on a finer grid, moved 34 structures' free energies by 0.3 kJ/mol on average (0.4% of a typical barrier), and by at most 3.", "separate_reactants": {"about": "The zero of every level is the cluster alone at 1 mol/L, and the etchant together with its waters at 1 mol/L, each in the continuum. That leaves out the coming together of F⁻ and NH₄⁺ from a dilute bath, whose free energy is −6 kJ/mol by ωB97M-V at 1 mol/L, from three waters round each. The etchant's waters are arranged as in a further search, for forms with fewer hydrogen bonds, whose softer vibrations lower the free energy. ", "cluster": {"centre": "Si2", "centre's_charge": 0.7, "centre's_neighbours": [{"atoms": "Si2–Si4", "group": "SiH₃, which leaves", "length_ang": 2.355, "bond_order": 0.96, "charge": 0.35}, {"atoms": "Si2–O1", "group": "OH", "length_ang": 1.676, "bond_order": 0.74, "charge": -0.91, "hydrogen_bonds_accepted": 0, "angle_from_the_leaving_atom": 112}, {"atoms": "Si2–Si3", "group": "SiH₃", "length_ang": 2.355, "bond_order": 0.96, "charge": 0.35, "angle_from_the_leaving_atom": 110}, {"atoms": "Si2–H6", "group": "H", "length_ang": 1.486, "bond_order": 0.93, "charge": -0.14, "angle_from_the_leaving_atom": 109}], "highest_filled_eV": -9.28, "lowest_empty_eV": 0.769}, "etchant_with_its_waters": {"molecules": "F⁻ + NH₄⁺ + 3 H₂O", "highest_filled_eV": -11.274, "imaginary_modes_counted_as_real_per_cm": ["50i", "33i", "23i", "15i"]}}, "mechanism": "associative: the centre takes a new group, and the bond breaks afterwards", "lowest_path_found": [{"point": "the reactants' complex", "molecules": "Si₃H₈O + F⁻ + NH₄⁺ + 3 H₂O", "free_energy_at_25_C_kJ_per_mol": {"ωB97M-V": 29.4, "PBE0-D3(BJ)": 21.4, "r²SCAN-D4": 21.6, "LC-ωPBE-D3(BJ)": 30.6, "CCSD(T)": 34.7, "ωB97M-V in C-PCM": 22.8}, "energy_without_thermal_terms_by_ωB97M-V_kJ_per_mol": -49.1, "centre": "Si2", "centre's_charge": 0.7, "centre's_neighbours": [{"atoms": "Si2–Si4", "group": "SiH₃, which leaves", "length_ang": 2.355, "bond_order": 0.97, "charge": 0.35}, {"atoms": "Si2–O1", "group": "OH", "length_ang": 1.661, "bond_order": 0.76, "charge": -0.92, "hydrogen_bonds_accepted": 1, "angle_from_the_leaving_atom": 111}, {"atoms": "Si2–Si3", "group": "SiH₃", "length_ang": 2.356, "bond_order": 0.96, "charge": 0.33, "angle_from_the_leaving_atom": 109}, {"atoms": "Si2–H11", "group": "H", "length_ang": 1.49, "bond_order": 0.92, "charge": -0.15, "angle_from_the_leaving_atom": 109}]}, {"point": "saddle 1", "what": "Between the two ends of its descents, Si2–F5 forms.", "unstable_mode_per_cm": "58i", "that_mode_mostly_changes": ["Si2–F5"], "free_energy_at_25_C_kJ_per_mol": {"ωB97M-V": 50.1, "PBE0-D3(BJ)": 54.3, "r²SCAN-D4": 50.5, "LC-ωPBE-D3(BJ)": 59.6, "CCSD(T)": 59.7, "ωB97M-V in C-PCM": 42.8}, "energy_without_thermal_terms_by_ωB97M-V_kJ_per_mol": -30.2, "centre": "Si2", "centre's_charge": 0.75, "centre's_neighbours": [{"atoms": "Si2–Si4", "group": "SiH₃, which leaves", "length_ang": 2.349, "bond_order": 0.95, "charge": 0.35}, {"atoms": "Si2–O1", "group": "OH", "length_ang": 1.708, "bond_order": 0.68, "charge": -0.87, "hydrogen_bonds_accepted": 1, "angle_from_the_leaving_atom": 119}, {"atoms": "Si2–Si3", "group": "SiH₃", "length_ang": 2.348, "bond_order": 0.95, "charge": 0.34, "angle_from_the_leaving_atom": 117}, {"atoms": "Si2–F5", "group": "F", "length_ang": 2.097, "bond_order": 0.2, "charge": -0.65, "hydrogen_bonds_accepted": 2, "angle_from_the_leaving_atom": 81}, {"atoms": "Si2–H11", "group": "H", "length_ang": 1.527, "bond_order": 0.83, "charge": -0.25, "angle_from_the_leaving_atom": 101}]}, {"point": "intermediate 1", "what": "an adduct", "molecules": "Si₃H₈OF⁻ + NH₄⁺ + 3 H₂O", "free_energy_at_25_C_kJ_per_mol": {"ωB97M-V": 38.8, "PBE0-D3(BJ)": 44.2, "r²SCAN-D4": 41.9, "LC-ωPBE-D3(BJ)": 44.0, "CCSD(T)": 50.6, "ωB97M-V in C-PCM": 35.6}, "energy_without_thermal_terms_by_ωB97M-V_kJ_per_mol": -33.8, "centre": "Si2", "centre's_charge": 0.69, "centre's_neighbours": [{"atoms": "Si2–Si4", "group": "SiH₃, which leaves", "length_ang": 2.345, "bond_order": 0.96, "charge": 0.34}, {"atoms": "Si2–O1", "group": "OH", "length_ang": 1.744, "bond_order": 0.6, "charge": -0.9, "hydrogen_bonds_accepted": 1, "angle_from_the_leaving_atom": 104}, {"atoms": "Si2–Si3", "group": "SiH₃", "length_ang": 2.343, "bond_order": 0.96, "charge": 0.37, "angle_from_the_leaving_atom": 115}, {"atoms": "Si2–F5", "group": "F", "length_ang": 2.232, "bond_order": 0.18, "charge": -0.66, "hydrogen_bonds_accepted": 2, "angle_from_the_leaving_atom": 78}, {"atoms": "Si2–H11", "group": "H", "length_ang": 1.479, "bond_order": 0.92, "charge": -0.15, "angle_from_the_leaving_atom": 117}]}, {"point": "saddle 2", "what": "Between the two ends of its descents, Si2–Si4 breaks.", "unstable_mode_per_cm": "122i", "that_mode_mostly_changes": ["Si2–Si4"], "free_energy_at_25_C_kJ_per_mol": {"ωB97M-V": 71.4, "PBE0-D3(BJ)": 71.6, "r²SCAN-D4": 74.2, "LC-ωPBE-D3(BJ)": 91.7, "CCSD(T)": 83.4, "ωB97M-V in C-PCM": 62.0}, "energy_without_thermal_terms_by_ωB97M-V_kJ_per_mol": -4.9, "centre": "Si2", "centre's_charge": 1.16, "centre's_neighbours": [{"atoms": "Si2–Si4", "group": "SiH₃, which leaves", "length_ang": 2.993, "bond_order": 0.33, "charge": -0.17}, {"atoms": "Si2–O1", "group": "OH", "length_ang": 1.667, "bond_order": 0.73, "charge": -0.89, "hydrogen_bonds_accepted": 1, "angle_from_the_leaving_atom": 95}, {"atoms": "Si2–Si3", "group": "SiH₃", "length_ang": 2.333, "bond_order": 0.95, "charge": 0.32, "angle_from_the_leaving_atom": 81}, {"atoms": "Si2–F5", "group": "F", "length_ang": 1.676, "bond_order": 0.51, "charge": -0.63, "hydrogen_bonds_accepted": 0, "angle_from_the_leaving_atom": 165}, {"atoms": "Si2–H11", "group": "H", "length_ang": 1.481, "bond_order": 0.85, "charge": -0.19, "angle_from_the_leaving_atom": 68}]}, {"point": "intermediate 2", "what": "an intermediate with the bond broken and a new group on the centre", "molecules": "Si₂H₅OF + SiH₃⁻ + NH₄⁺ + 3 H₂O", "free_energy_at_25_C_kJ_per_mol": {"ωB97M-V": 59.7, "PBE0-D3(BJ)": 66.7, "r²SCAN-D4": 62.5, "LC-ωPBE-D3(BJ)": 83.0, "CCSD(T)": 70.6, "ωB97M-V in C-PCM": 47.3}, "energy_without_thermal_terms_by_ωB97M-V_kJ_per_mol": -8.2, "centre": "Si2", "centre's_charge": 1.26, "centre's_neighbours": [{"atoms": "Si2–Si4", "group": "SiH₃, which leaves", "length_ang": 4.105, "bond_order": 0, "charge": -0.25}, {"atoms": "Si2–O1", "group": "OH", "length_ang": 1.641, "bond_order": 0.79, "charge": -0.9, "hydrogen_bonds_accepted": 1, "angle_from_the_leaving_atom": 48}, {"atoms": "Si2–Si3", "group": "SiH₃", "length_ang": 2.351, "bond_order": 0.94, "charge": 0.32, "angle_from_the_leaving_atom": 71}, {"atoms": "Si2–F5", "group": "F", "length_ang": 1.643, "bond_order": 0.58, "charge": -0.6, "hydrogen_bonds_accepted": 0, "angle_from_the_leaving_atom": 100}, {"atoms": "Si2–H11", "group": "H", "length_ang": 1.477, "bond_order": 0.89, "charge": -0.18, "angle_from_the_leaving_atom": 151}]}, {"point": "saddle 3", "what": "Between the two ends of its descents, H10 moves from O1 to Si4.", "unstable_mode_per_cm": "852i", "that_mode_mostly_changes": ["Si4–H10", "O1–H10"], "free_energy_at_25_C_kJ_per_mol": {"ωB97M-V": 59.7, "PBE0-D3(BJ)": 59.1, "r²SCAN-D4": 54.1, "LC-ωPBE-D3(BJ)": 78.5, "CCSD(T)": 70.4, "ωB97M-V in C-PCM": 53.0}, "energy_without_thermal_terms_by_ωB97M-V_kJ_per_mol": -1.1, "centre": "Si2", "centre's_charge": 1.27, "centre's_neighbours": [{"atoms": "Si2–Si4", "group": "SiH₃, which leaves", "length_ang": 4.024, "bond_order": 0, "charge": -0.08}, {"atoms": "Si2–O1", "group": "OH", "length_ang": 1.623, "bond_order": 0.85, "charge": -0.95, "hydrogen_bonds_accepted": 1, "angle_from_the_leaving_atom": 45}, {"atoms": "Si2–Si3", "group": "SiH₃", "length_ang": 2.355, "bond_order": 0.93, "charge": 0.29, "angle_from_the_leaving_atom": 71}, {"atoms": "Si2–F5", "group": "F", "length_ang": 1.642, "bond_order": 0.59, "charge": -0.6, "hydrogen_bonds_accepted": 0, "angle_from_the_leaving_atom": 107}, {"atoms": "Si2–H11", "group": "H", "length_ang": 1.484, "bond_order": 0.88, "charge": -0.19, "angle_from_the_leaving_atom": 145}], "other_changing_bonds": [{"atoms": "O1–H10", "length_ang": 1.163, "bond_order": 0.46}, {"atoms": "Si4–H10", "length_ang": 1.925, "bond_order": 0.45}]}, {"point": "the products' complex", "molecules": "Si₂H₄OF⁻ + SiH₄ + NH₄⁺ + 3 H₂O", "free_energy_at_25_C_kJ_per_mol": {"ωB97M-V": -62.6, "PBE0-D3(BJ)": -45.6, "r²SCAN-D4": -58.8, "LC-ωPBE-D3(BJ)": -46.6, "CCSD(T)": -57.8, "ωB97M-V in C-PCM": -68.3}, "energy_without_thermal_terms_by_ωB97M-V_kJ_per_mol": -121.9, "centre": "Si2", "centre's_charge": 1.27, "centre's_neighbours": [{"atoms": "Si2–Si4", "group": "SiH₄, which leaves", "length_ang": 4.196, "bond_order": 0, "charge": 0.57}, {"atoms": "Si2–O1", "group": "O", "length_ang": 1.594, "bond_order": 0.96, "charge": -1.03, "hydrogen_bonds_accepted": 3}, {"atoms": "Si2–Si3", "group": "SiH₃", "length_ang": 2.359, "bond_order": 0.91, "charge": 0.29}, {"atoms": "Si2–F5", "group": "F", "length_ang": 1.651, "bond_order": 0.57, "charge": -0.6, "hydrogen_bonds_accepted": 0}, {"atoms": "Si2–H11", "group": "H", "length_ang": 1.492, "bond_order": 0.85, "charge": -0.21}], "imaginary_modes_counted_as_real_per_cm": ["10i"]}], "barrier": {"at_25_C_kJ_per_mol": {"ωB97M-V": 71.4, "PBE0-D3(BJ)": 71.6, "r²SCAN-D4": 74.2, "LC-ωPBE-D3(BJ)": 91.7, "CCSD(T)": 83.4, "ωB97M-V in C-PCM": 62.0}, "range_over_the_methods_kJ_per_mol": 29.7, "that_range_as_percent_of_ωB97M-V's_barrier": 42, "by_ωB97M-V_it_runs": "from the separate reactants to saddle 2", "its_parts_by_ωB97M-V_kJ_per_mol": {"energy_in_a_vacuum": -70.9, "the_continuum": 66.0, "zero_point_energy": 11.9, "thermal_enthalpy": -5.8, "minus_T_times_entropy": 70.1}, "the_same_rise_by_the_structures'_B3LYP-D4_kJ_per_mol": 93.2}, "rates": [{"celsius": 25, "barrier_by_ωB97M-V_kJ_per_mol": 71.4, "log10_of_the_rate_per_second_with_1_mol_per_L_of_etchant_with_its_parts_together": {"ωB97M-V": 0.3, "PBE0-D3(BJ)": 0.2, "r²SCAN-D4": -0.2, "LC-ωPBE-D3(BJ)": -3.3, "CCSD(T)": -1.8, "ωB97M-V in C-PCM": 1.9}}, {"celsius": 80, "barrier_by_ωB97M-V_kJ_per_mol": 83.3, "log10_of_the_rate_per_second_with_1_mol_per_L_of_etchant_with_its_parts_together": {"ωB97M-V": 0.5, "PBE0-D3(BJ)": 0.5, "r²SCAN-D4": 0.1, "LC-ωPBE-D3(BJ)": -2.5, "CCSD(T)": -1.2, "ωB97M-V in C-PCM": 1.9}}], "another_path": {"mechanism": "associative: the centre takes a new group, and the bond breaks afterwards", "points": ["the reactants' complex", "saddle 1", "intermediate 1", {"point": "saddle 4", "what": "Between the two ends of its descents, Si2–Si4 breaks and H10 moves from O1 to Si4.", "unstable_mode_per_cm": "60i", "that_mode_mostly_changes": ["Si2–Si4", "Si4–H10"], "free_energy_at_25_C_kJ_per_mol": {"ωB97M-V": 74.6, "PBE0-D3(BJ)": 81.3, "r²SCAN-D4": 78.5, "LC-ωPBE-D3(BJ)": 98.2, "CCSD(T)": 84.0, "ωB97M-V in C-PCM": 68.1}, "energy_without_thermal_terms_by_ωB97M-V_kJ_per_mol": 3.5, "centre": "Si2", "centre's_charge": 1.25, "centre's_neighbours": [{"atoms": "Si2–Si4", "group": "SiH₃, which leaves", "length_ang": 3.572, "bond_order": 0.1, "charge": -0.27}, {"atoms": "Si2–O1", "group": "OH", "length_ang": 1.665, "bond_order": 0.7, "charge": -0.88, "hydrogen_bonds_accepted": 2, "angle_from_the_leaving_atom": 67}, {"atoms": "Si2–Si3", "group": "SiH₃", "length_ang": 2.348, "bond_order": 0.94, "charge": 0.32, "angle_from_the_leaving_atom": 76}, {"atoms": "Si2–F5", "group": "F", "length_ang": 1.636, "bond_order": 0.6, "charge": -0.59, "hydrogen_bonds_accepted": 0, "angle_from_the_leaving_atom": 168}, {"atoms": "Si2–H11", "group": "H", "length_ang": 1.481, "bond_order": 0.88, "charge": -0.18, "angle_from_the_leaving_atom": 83}], "other_changing_bonds": [{"atoms": "Si4–H10", "length_ang": 2.354, "bond_order": 0.14}]}, "the products' complex"], "barrier_at_25_C_kJ_per_mol": {"ωB97M-V": 74.6, "PBE0-D3(BJ)": 81.3, "r²SCAN-D4": 78.5, "LC-ωPBE-D3(BJ)": 98.2, "CCSD(T)": 84.0, "ωB97M-V in C-PCM": 68.1}}, "net_reaction": {"about": "That bond's reaction with the neutral reagent, between separate molecules in the continuum with no explicit water, each at 1 mol/L but for water, which is pure. Against eight measured equilibria, ωB97M-V's net reactions are 28 kJ/mol (109%) too favourable for the four in which HF replaces a borate's OH, and 6 (47%) off on average for the rest. Against the NBS tables (Wagman et al., J. Phys. Chem. Ref. Data 11, Suppl. 2, 1982), ωB97M-V in SMD hydrates a lone HF 14 kJ/mol (43%) too weakly, and a water 4 kJ/mol (16%) too strongly, which by itself makes the side with HF too high.", "smiles": "F + O[SiH]([SiH3])[SiH3] >> O[SiH](F)[SiH3] + [SiH4]", "free_energy_at_25_C_kJ_per_mol": {"ωB97M-V": -144.6, "PBE0-D3(BJ)": -120.4, "r²SCAN-D4": -137.8, "LC-ωPBE-D3(BJ)": -129.0, "CCSD(T)": -138.5, "ωB97M-V in C-PCM": -146.0}, "energy_without_thermal_terms_by_ωB97M-V_kJ_per_mol": -139.3}, "other_saddles_or_held_points": {"about": "These are the structures' own B3LYP-D4 energies, with no thermal terms, above the reactants' complex. None is on the paths above.", "list": [{"between": ["the reactants' complex", "intermediate 2"], "is_a_saddle": true, "energy_kJ_per_mol": 94.4, "changing_bonds_ang": ["Si–Si 2.90"]}]}, "starts_in_the_search": 9139, "series": ["Si(SiH₃)–SiH₃, with H or OH on the centre, in which what changes is the number of OH groups on the centre", "SiH(SiH₃)(OH)–SiH₃ with each etchant"], "structures_ang": {"the separate cluster": ["O -0.884 -1.201 -1.616", "Si -0.354 0.138 -0.758", "Si -1.498 0.364 1.288", "Si 1.972 0.069 -0.392", "H -0.777 -2.074 -1.207", "H -0.682 1.289 -1.640", "H -1.045 1.600 1.982", "H -2.969 0.446 1.080", "H -1.213 -0.800 2.169", "H 2.719 -0.046 -1.674", "H 2.406 1.311 0.303", "H 2.326 -1.096 0.463"], "the reactants' complex": ["O -1.662 0.155 -0.499", "Si -1.555 1.588 0.336", "Si -0.492 1.295 2.419", "Si -0.382 3.211 -0.904", "F 0.121 -0.382 -2.190", "N 2.134 -0.272 -0.480", "O 1.305 -2.079 1.521", "O -0.165 -2.979 -2.021", "O -1.202 -2.421 0.502", "H -0.959 -0.040 -1.205", "H -2.943 2.064 0.587", "H -0.670 2.517 3.251", "H -1.055 0.135 3.162", "H 0.966 1.067 2.241", "H -0.420 4.513 -0.186", "H -0.966 3.401 -2.260", "H 1.042 2.810 -1.062", "H 1.884 -0.910 0.313", "H 3.018 -0.576 -0.900", "H 1.359 -0.295 -1.205", "H 2.247 0.683 -0.127", "H 0.361 -2.211 1.242", "H 1.260 -1.726 2.422", "H -0.059 -2.002 -2.175", "H -0.789 -3.280 -2.698", "H -1.475 -1.502 0.288", "H -0.904 -2.766 -0.372"], "saddle 1": ["O 0.669 1.416 -0.737", "Si -1.037 1.497 -0.729", "Si -2.099 1.777 1.346", "Si -2.226 0.331 -2.385", "F -0.789 -0.458 -0.012", "N 2.128 0.114 1.265", "O 3.252 -1.923 -0.373", "O 0.712 -2.181 -1.331", "O -0.061 -1.404 2.337", "H 1.074 2.237 -1.054", "H -1.122 2.922 -1.270", "H -2.820 3.080 1.453", "H -3.091 0.707 1.646", "H -1.089 1.754 2.444", "H -1.310 -0.559 -3.156", "H -2.888 1.231 -3.376", "H -3.295 -0.534 -1.811", "H 1.440 -0.368 1.877", "H 2.689 -0.610 0.764", "H 1.603 0.672 0.552", "H 2.738 0.721 1.819", "H 2.354 -2.079 -0.763", "H 3.477 -2.748 0.083", "H 0.621 -1.958 -2.270", "H 0.149 -1.517 -0.856", "H -0.616 -1.043 3.043", "H -0.464 -1.078 1.494"], "intermediate 1": ["O -0.323 -1.942 1.686", "Si -0.180 -0.285 1.162", "Si -0.034 0.987 3.123", "Si 1.749 -0.296 -0.172", "F -0.168 1.785 0.328", "N -1.266 -1.267 -2.718", "O 1.486 3.797 0.623", "O -0.761 -3.205 -0.712", "O -1.404 1.422 -1.929", "H 0.420 -2.302 2.194", "H -1.484 -0.260 0.464", "H 0.032 0.141 4.351", "H -1.210 1.888 3.279", "H 1.187 1.839 3.117", "H 1.432 -0.063 -1.608", "H 2.475 -1.599 -0.101", "H 2.710 0.757 0.252", "H -2.162 -1.506 -3.156", "H -1.298 -0.271 -2.380", "H -0.524 -1.358 -3.421", "H -1.076 -1.937 -1.934", "H 0.873 3.023 0.528", "H 1.972 3.621 1.442", "H 0.036 -3.705 -0.946", "H -0.584 -2.852 0.196", "H -0.919 1.605 -1.078", "H -0.977 1.985 -2.592"], "saddle 2": ["O -1.290 1.087 0.096", "Si -1.618 0.275 1.514", "Si -0.538 1.077 3.421", "Si 0.843 -1.425 1.405", "F -3.186 0.837 1.698", "N 0.089 -1.438 -2.439", "O -2.283 0.066 -2.241", "O 1.400 1.529 -0.185", "O 2.112 0.513 -2.645", "H -0.348 1.312 -0.089", "H -1.943 -1.160 1.351", "H -0.090 -0.046 4.285", "H -1.403 1.962 4.263", "H 0.646 1.883 3.024", "H 0.585 -2.372 0.239", "H 0.451 -2.349 2.538", "H 2.357 -1.574 1.476", "H 0.202 -1.902 -1.525", "H 0.881 -0.764 -2.574", "H -0.819 -0.914 -2.448", "H 0.097 -2.145 -3.181", "H -1.994 0.525 -1.415", "H -2.381 0.767 -2.903", "H 1.763 2.334 0.218", "H 1.479 0.830 0.503", "H 3.016 0.165 -2.621", "H 1.972 0.930 -1.763"], "intermediate 2": ["O 0.868 0.745 1.059", "Si -0.541 1.575 1.200", "Si -2.451 0.205 1.253", "Si 0.575 -2.190 2.399", "F -0.513 2.361 2.642", "N 0.534 -1.541 -1.234", "O 0.663 2.043 -2.838", "O 2.396 0.683 -1.200", "O -1.285 0.510 -1.684", "H 0.854 -0.217 1.443", "H -0.525 2.664 0.204", "H -2.221 -1.109 0.611", "H -3.576 0.897 0.568", "H -2.858 -0.026 2.666", "H -0.524 -2.158 3.450", "H 1.710 -2.701 3.273", "H 0.197 -3.510 1.739", "H 0.477 -2.399 -1.791", "H 1.413 -1.034 -1.429", "H 0.517 -1.770 -0.223", "H 1.379 1.648 -2.283", "H -0.262 -0.892 -1.454", "H 0.633 2.977 -2.584", "H 1.971 0.797 -0.315", "H 3.336 0.880 -1.077", "H -0.687 1.134 -2.166", "H -2.081 0.428 -2.229"], "saddle 3": ["O 1.137 0.965 1.476", "Si -0.233 1.833 1.545", "Si -2.160 0.489 1.375", "Si 0.779 -1.989 2.294", "F -0.323 2.606 2.991", "N 0.527 -1.650 -1.484", "O 0.139 1.991 -2.431", "O 2.106 0.652 -1.017", "O -1.517 -0.169 -2.728", "H 1.033 -0.142 1.814", "H -0.188 2.930 0.547", "H -2.017 -0.454 0.236", "H -3.359 1.338 1.131", "H -2.389 -0.292 2.618", "H 1.989 -2.832 2.636", "H 0.165 -2.861 1.209", "H -0.136 -2.343 3.445", "H 0.908 -2.385 -2.089", "H 1.240 -0.903 -1.333", "H 0.268 -2.062 -0.577", "H 0.895 1.589 -1.940", "H -0.312 -1.211 -1.937", "H -0.187 2.696 -1.851", "H 1.878 0.811 -0.063", "H 3.059 0.803 -1.104", "H -2.290 -0.084 -2.149", "H -1.014 0.677 -2.615"], "the products' complex": ["O 0.890 0.939 -0.105", "Si 1.121 1.158 1.456", "Si -0.759 2.072 2.552", "Si -0.925 -2.507 1.471", "F 1.411 -0.285 2.205", "N -1.452 0.524 -1.325", "O 1.776 -1.217 -1.416", "O -0.629 -1.945 -2.489", "O 1.925 2.483 -2.039", "H 0.319 -2.825 0.734", "H 2.357 1.935 1.762", "H -2.010 1.374 2.149", "H -0.906 3.510 2.192", "H -0.638 1.986 4.034", "H -0.681 -2.586 2.932", "H -1.973 -3.493 1.103", "H -1.396 -1.149 1.118", "H -1.634 1.240 -2.034", "H -1.334 -0.405 -1.784", "H -2.242 0.489 -0.673", "H -0.546 0.744 -0.797", "H 1.495 -0.405 -0.906", "H 2.395 -0.892 -2.087", "H -0.918 -2.778 -2.086", "H 0.278 -1.779 -2.126", "H 1.563 1.915 -1.305", "H 2.513 1.897 -2.535"], "saddle 4": ["O 0.662 0.153 -1.012", "Si 1.011 -1.179 -0.075", "Si 1.560 -0.645 2.144", "Si 3.747 1.098 -0.382", "F -0.422 -1.967 -0.074", "N -3.182 -1.198 -0.826", "O -2.588 0.127 1.579", "O -1.024 1.987 0.328", "O -1.527 0.070 -2.732", "H 1.525 0.680 -1.039", "H 1.945 -2.105 -0.755", "H 0.859 -1.566 3.082", "H 3.022 -0.783 2.360", "H 1.140 0.745 2.450", "H 4.803 0.016 -0.196", "H 4.505 1.949 -1.396", "H 4.071 1.917 0.860", "H -2.983 -0.760 0.107", "H -2.604 -0.724 -1.562", "H -4.178 -1.101 -1.051", "H -2.942 -2.194 -0.795", "H -2.035 -0.389 2.185", "H -1.990 0.826 1.213", "H -0.444 2.484 0.926", "H -0.416 1.409 -0.182", "H -1.816 0.971 -2.941", "H -0.699 0.181 -2.214"]}, "run_times": ["search by a learned potential (OrbMol-v2) plus a model of solvation (27 atoms): 779 s on 32 vCPUs (AMD EPYC).", "convergence of saddles, with the descents to their ends, by B3LYP-D4 in C-PCM water, in PySCF, 5 runs (27 atoms): 508 to 830 s each on 8 vCPUs (AMD EPYC, Intel Xeon).", "relaxation of the lowest candidates by B3LYP-D4 in C-PCM water, in PySCF, 4 runs (27 atoms): 346 to 513 s each on 8 vCPUs (AMD EPYC, Intel Xeon).", "vibrations by B3LYP-D4 in C-PCM water, in PySCF, 8 runs (27 atoms): 760 to 979 s each on 16 vCPUs (AMD EPYC, Intel Xeon).", "def2-TZVPD single points in PySCF, in four functionals in SMD water, and in ωB97M-V also in C-PCM and a vacuum, 14 runs (2 to 27 atoms): 11 to 814 s each on 4 vCPUs (AMD EPYC).", "search by a learned potential (OrbMol-v2) plus a model of solvation, 2 runs (12 to 15 atoms): 17 to 397 s each on 16 vCPUs (AMD EPYC).", "relaxation of the lowest candidates by B3LYP-D4 in C-PCM water, in PySCF, 5 runs (2 to 15 atoms): 12 to 152 s each on 4 vCPUs (AMD EPYC).", "vibrations by B3LYP-D4 in C-PCM water, in PySCF, 5 runs (2 to 15 atoms): 7 to 250 s each on 4 vCPUs (AMD EPYC).", "search by a learned potential (OrbMol-v2) plus a model of solvation, 3 runs (2 to 9 atoms): 11 to 238 s each on 4 vCPUs (AMD EPYC)."]}